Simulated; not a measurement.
{"title": "A matched pair for the selective deposition of HfO₂: HfCl₄, with hexyne as the inhibitor, on Co(0001) and on SiO₂", "precursor": "HfCl₄ [hafnium tetrachloride]", "inhibitor": "hexyne [3-hexyne]", "co-reactant": "H₂O [water]", "series": ["Selective deposition: HfCl₄ [hafnium tetrachloride], after hexyne [3-hexyne], on two surfaces. The first is each member in turn, and the second is amorphous SiO₂ with 4.1 OH per nm²", "Selective deposition: HfCl₄ [hafnium tetrachloride], after each inhibitor, on two surfaces. The first is bare Co(0001), and the second is amorphous SiO₂ with 4.1 OH per nm²"], "method": "Plane-wave PAW DFT, on periodic slabs. Learned potentials quenched any glass and proposed the poses and paths, and r²SCAN+rVV10 refined the lowest, so it gives the structures, bond lengths and charges. The other functionals' energies are single points on those structures, with hybrids only where the slab has a gap. A lower pose or path may exist, and only a few sorts of first reaction were searched. On a layer those were up to three sorts at what is left of the surface, and one attack on the inhibitor.", "known_errors": "Such calculations failed our test of whether they predict a measured selectivity. A kinetic rule, which we fixed beforehand, turned their energies into a call of growth on one surface, on the other, or with no selectivity. It was right for 22 of 50 published cases (44%), where always saying “no selectivity” is right for 25. Of the 25 selective cases it got 6 and had 3 backwards, and it called 9 of the other 25 selective. Where all the functionals agreed it was right for 19 of 38. On 24 further cases it got 11, as does that same guess. This tests the slabs, the energies and that rule together, and says nothing of any one energy's accuracy. The simpler comparisons of rates that are given here weren't tested themselves, and neither they nor the methods' agreement should be read as a forecast of whether or where a film grows. Each surface is one small, ideal patch, which is taken to stay as it is. A rate is that of the most reactive site that was found, however scarce, so a face with few such sites can seem as reactive as one with many. Steps, grain boundaries, dirt, later reactions, the precursor's decomposition in the gas and the growth of nuclei are left out, so a ratio of first steps' rates isn't a film's selectivity. This method's transition states missed our check against measurements: r²SCAN+rVV10 put 18 of 19, mostly of small molecules on silicon and metals, lower against the gas than experiments do, and was off by 0.38 eV on average (76% of their mean size, or 3.7 decades in a rate at 250 °C), and rev-vdW-DF2 by 0.30 eV (59%). A second check judged r²SCAN+rVV10's mean errors by pass marks that we fixed beforehand. Its measurements are mostly of small molecules, and its desorptions mostly of weakly bound ones, near 200 K. The 55 free-energy barriers to desorption from metals were 22% off, mostly too high, which passes, but is no better than guessing one value for all (rev-vdW-DF2 was 30% off, mostly too low, and misses). Without Au and Ag r²SCAN+rVV10's error is 32%, which would miss. The 31 on bare oxides and graphite were 18% off, which passes (rev-vdW-DF2 was 29% off, and misses). The 20 prefactors of desorption were 1.5 decades off, mostly too high, which only just passes, but is no better than guessing one value for all. The 16 free-energy barriers to a first reaction on metals were 26% off, mostly too low, which misses (rev-vdW-DF2 was 26% off, mostly too low, and misses). The 14 free-energy barriers to a layer's decomposition on metals were 51% off, mostly too high, which misses, and is no better than guessing one value for all (rev-vdW-DF2 was 50% off, and misses). The worst was four times too high, in a perfect layer that left its fragments no free site, and 3 more layers gave no value. The 10 chances that a precursor reacts at a collision were 4.2 decades off, too high in 8, which misses, and is no better than guessing one value for all (rev-vdW-DF2 was 4.0 decades off, too high in 8, and misses). About half of those references are our estimates from the dose that saturates a face, whereas the calculation is for its best site. The 12 chances that H₂ or CH₄ reacts at a collision with a metal were 1.6 decades off, too high in 12, which passes (rev-vdW-DF2 was 1.0 decades off, too high in 10, and passes). The 43 full layers' densities were 27% off, which misses. On metals the outcome was right for 42 of 43 molecules that react on heating, and 18 of 27 that leave whole, which misses. Another 5 of its slowest cases hadn't ended. No rate was checked for a precursor of Mo, Ru or Hf, on a native oxide, or for any precursor on a layer. The SiO₂ slab isn't in its lowest form. The values here count from the slab as it was prepared, unless they say otherwise.", "definitions": "Energies are electronic ones, in eV, with no zero-point term. A binding energy, a top and a reaction energy count from the surface and the molecule apart, and are negative where they lie lower. A reaction's top is its highest saddle, or what stands in for one, and its products may lie higher still. Its barrier is that top above the whole molecule's bound state, as it's given. No barrier was searched between that state and the gas or a path's start, so the desorption barrier is taken as the binding's size. A reaction's values are those of the site where its path was followed, and its product may lie lower at another. A table of the fastest reaction's rates takes each method's own fastest at each temperature. But on a layer each reaction's way in from the gas was followed too, and gives the top where it's the harder step. A layer's loss counts from the intact layer, with any co-reactant apart. It's that of one of the better-held molecules, so a weaker one may go sooner, and the last ones later. A method that has no value for it is given r²SCAN+rVV10's in the fates. Those and the uptakes are a freshly dosed layer's, before any co-reactant. A star marks what is bound to the surface, and ·H a molecule or ligand that has taken up a hydrogen.", "rates": {"about": "Rates are by transition-state theory, from each named method's energies on r²SCAN+rVV10's structures, with a value for each temperature. The spread is the range of the methods' logarithms. rev-vdW-DF2 and optB88-vdW are close kin, so their agreement shows little. Gases are ideal, with their translation, rigid rotation, symmetry number and spin. Calculated vibrations are r²SCAN+rVV10's harmonic ones, of the whole molecule and of the surface's light atoms that it engages. A small imaginary one counts as real, and any under 50 cm⁻¹ is raised to that. Vibrations from the clean face are r²SCAN+rVV10's harmonic ones for the same sort of state without the inhibitor, so they leave out any entropy that crowding takes. Estimated vibrations come from a rule of ours, which turns a gas's rigid motions into soft vibrations and is fitted to calculated ones, so their prefactors are only typical ones. On 919 calculated states, most of them outside that fit, it misses the free energy's thermal part by 12% on average (about 13-fold in a rate at 280 °C), and by far more with bulky ligands, so it's shifted to match a like calculated state where there is one. Every site is taken to cover 0.2 nm², to match the calculated one, to ignore its neighbours and to trap each molecule that strikes it while it's empty. Desorption follows from that by detailed balance. “At once” marks a constant over kT/h, about 10¹³ s⁻¹, where this theory fails and no spread is given. A reaction's rate is how fast an unreacted site is converted for good, if that were its only reaction. A product can fall back until its by-product leaves, or until a further step uses it up, which is assumed to take a second. Only the time that a site spends unreacted is counted, so a rate can exceed that step's. A layer's group that leaves as a molecule counts as lost only once it's in the gas. An H atom that splits off an arriving molecule on a metal is assumed not to return. The rate includes the wait for a molecule, so it can't exceed the collisions, and methods that all reach that limit may still differ on the barrier. Tunnelling, other conformers and a weakly bound molecule's free gliding are left out, so the spread isn't the whole error. These are single steps on an ideal face, and not rates of growth.", "celsius": [150, 250, 350], "pressures_Pa": {"precursor": 10, "inhibitor": 100, "co-reactant": 100}}, "surfaces": {"Co(0001)": {"is": "bare Co(0001)", "work_function_eV": {"r²SCAN+rVV10": 5.11}}, "SiO₂": {"is": "amorphous SiO₂ with 4.1 OH per nm²", "note": "This is one patch of 1.5 nm² of one glass, whose sites differ from each other and from other patches'. It has strained small rings, and hollows about 5 Å deep.", "slab's_band_edges_from_the_vacuum_eV": {"r²SCAN+rVV10": {"highest_filled": -8.15, "lowest_empty": -1.93}, "HSE06-D3(BJ)": {"highest_filled": -9.09, "lowest_empty": -1.75}}}}, "precursor_on_the_clean_surfaces": {"Co(0001)": {"cell": "0.84 nm², 64 atoms before the gas, 3×3 k-points and 510 eV", "whole_molecule": {"shortest_distances_Å": {"its Hf to the face's Co": 2.31, "its Cl to the face's Co": 2.52}, "its_most_stretched_bond": "Hf–Cl, by 11%", "bader_charge_of_the_bound_molecule_e": -0.55, "binding_energy_eV": {"r²SCAN+rVV10": -2.2, "rev-vdW-DF2": -1.86, "optB88-vdW": -1.86, "spread": "0.34 eV (15%)"}, "vibrations": "calculated", "desorption": {"log10_prefactor_per_second_at_250_C": 16.7, "log10_rate_constant_per_second": {"r²SCAN+rVV10": [-8.2, -3.4, -0.2], "rev-vdW-DF2": [-4.2, -0.2, 2.5], "optB88-vdW": [-4.2, -0.1, 2.5], "spread": [4.0, 3.3, 2.7]}}}, "fastest_reaction_by_r²SCAN+rVV10_at_250_C": {"equation": "HfCl₄ → HfCl₃* + Cl*", "doubts": ["Some of these results are doubtful; see the notes after them."], "sort": "scission of its Hf–Cl bond", "lengths_at_its_top_Å": {"Hf–Cl, parting": 2.64}, "bader_charge_of_the_gas's_atoms_at_its_end_e": -0.39, "reaction_energy_eV": {"r²SCAN+rVV10": -2.23, "rev-vdW-DF2": -1.85, "optB88-vdW": -1.87, "spread": "0.38 eV (17%)"}, "vibrations": "calculated", "log10_prefactor_per_second_at_250_C": 12.3, "notes_on_the_results": {"doubts": ["By r²SCAN+rVV10 at 250 °C its product mostly falls back, so its rate rests on the assumed further step, and would be higher if that is quicker, as when its parts move apart on the metal or one of them desorbs."]}}}, "SiO₂": {"cell": "1.45 nm², 101 atoms before the gas, 1×1 k-points and 540 eV", "whole_molecule": {"shortest_distances_Å": {"its Hf to the face's O": 2.32, "its Cl to the face's H": 2.36}, "its_most_stretched_bond": "Hf–Cl, by 6%", "bader_charge_of_the_bound_molecule_e": -0.04, "binding_energy_eV": {"r²SCAN+rVV10": -1.32, "rev-vdW-DF2": -1.03, "optB88-vdW": -1.28, "HSE06-D3(BJ)": -1.36, "ωB97M-V": -1.44, "spread": "0.41 eV (31%)"}, "vibrations": "calculated", "desorption": {"log10_prefactor_per_second_at_250_C": 17.4, "log10_rate_constant_per_second": {"r²SCAN+rVV10": [3.0, 5.7, 7.6], "rev-vdW-DF2": [6.4, 8.5, 9.9], "optB88-vdW": [3.5, 6.2, 8.0], "HSE06-D3(BJ)": [2.5, 5.4, 7.3], "ωB97M-V": [1.6, 4.6, 6.7], "spread": [4.8, 3.9, 3.2]}}}, "fastest_reaction_by_r²SCAN+rVV10_at_250_C": {"equation": "O–H* + HfCl₄ → O–HfCl₃* + HCl", "sort": "exchange of its Cl with the face's O–H", "lengths_at_its_top_Å": {"O–H, parting": 1.39, "H–Cl, forming": 1.43, "Hf–O, forming": 2.1}, "reaction_energy_with_the_by_product_in_the_gas_eV": {"r²SCAN+rVV10": -0.56, "rev-vdW-DF2": -0.43, "optB88-vdW": -0.59, "HSE06-D3(BJ)": -0.66, "ωB97M-V": -0.67, "spread": "0.24 eV (43%)"}, "desorption_barrier_of_the_by_product_eV": {"r²SCAN+rVV10": 0.5, "rev-vdW-DF2": 0.4, "optB88-vdW": 0.49, "HSE06-D3(BJ)": 0.43, "ωB97M-V": 0.49, "spread": "0.10 eV (20%)"}, "vibrations": "calculated", "log10_prefactor_per_second_at_250_C": 12.5}}}, "inhibitor_on_the_clean_surfaces": {"Co(0001)": {"cell": "0.84 nm², 64 atoms before the gas, 3×3 k-points and 510 eV", "whole_molecule": {"shortest_distances_Å": {"its C to the face's Co": 2.03}, "its_most_stretched_bond": "C–C, by 15%", "bader_charge_of_the_bound_molecule_e": -0.76, "binding_energy_eV": {"r²SCAN+rVV10": -3.16, "rev-vdW-DF2": -2.91, "optB88-vdW": -2.82, "spread": "0.34 eV (11%)"}, "vibrations": "calculated", "desorption": {"log10_prefactor_per_second_at_250_C": 18.8, "log10_rate_constant_per_second": {"r²SCAN+rVV10": [-18.4, -11.2, -6.4], "rev-vdW-DF2": [-15.4, -8.9, -4.4], "optB88-vdW": [-14.3, -8.0, -3.7], "spread": [4.1, 3.2, 2.7]}}}, "fastest_reaction_by_r²SCAN+rVV10_at_250_C": {"equation": "hexyne → C₆H₉* + H*, by C–H scission", "doubts": ["Some of these results are doubtful; see the notes after them."], "sort": "scission of one of its C–H bonds", "lengths_at_its_top_Å": {"C–H, parting": 1.59}, "bader_charge_of_the_gas's_atoms_at_its_end_e": -1.15, "reaction_energy_eV": {"r²SCAN+rVV10": -2.97, "rev-vdW-DF2": -2.77, "optB88-vdW": -2.61, "spread": "0.36 eV (12%)"}, "vibrations": "calculated", "log10_prefactor_per_second_at_250_C": 13.4, "notes_on_the_results": {"doubts": ["By r²SCAN+rVV10 at 250 °C its H could return within a second, so its rate holds only if that H is carried off.", "Its reaction energy is that of a lower form of the product, to which no way was calculated."]}}}}, "inhibitor_layers": {"Co(0001)": {"form": "a layer of C₆H₉ from hexyne, held by C–Co bonds (hexyne → C₆H₉* + ½ H₂)", "molecules_in_the_cell": 5, "molecules_per_nm2": 3.4, "height_Å": 5.0, "bonds_to_the_face": {"C–Co": {"for_each_molecule": 7.0, "mean_Å": 2.06}}, "share_of_the_face_hidden_from_above": 0.96, "widest_opening_from_above_Å": 1.3, "widest_opening_with_one_missing_Å": 3.6, "energy_of_adding_the_first_eV": {"r²SCAN+rVV10": -2.38, "rev-vdW-DF2": -2.32, "optB88-vdW": -2.21, "spread": "0.17 eV (7%)"}, "loss_by_H₂O": {"equation": "C₆H₉* + H₂O → hexyne + OH*", "doubts": ["Some of these results are doubtful; see the notes after them."], "reaction_energy_with_the_by_product_in_the_gas_eV": {"r²SCAN+rVV10": 0.73, "rev-vdW-DF2": 1.06, "optB88-vdW": 0.98, "spread": "0.33 eV (45%)"}, "vibrations": "calculated", "log10_rate_per_molecule_per_second": {"r²SCAN+rVV10": [-4.6, -3.3, -2.4], "rev-vdW-DF2": [-7.0, -5.3, -4.1], "optB88-vdW": [-6.7, -5.0, -3.9], "spread": [2.4, 2.0, 1.7]}, "notes_on_the_results": {"doubts": ["A stretch of its way has no located saddle, and a higher one may lie there.", "The layer is crowded, in that its weakest molecule gains 1.4 eV less than a lone one in r²SCAN+rVV10. Any one molecule's loss can relieve that, so a fast loss may only thin the layer."]}}}, "SiO₂": {"form": "a layer of C₆H₁₁ from hexyne, held by C–O bonds, in place of some of the face's H (hexyne + H* → C₆H₁₁*)", "doubts": ["Some of these results are doubtful; see the notes after them."], "molecules_in_the_cell": 5, "molecules_per_nm2": 3.4, "height_Å": 4.4, "bonds_to_the_face": {"C–O": {"for_each_molecule": 1.0, "mean_Å": 1.39}}, "share_of_the_face_hidden_from_above": 0.94, "widest_opening_from_above_Å": 1.2, "widest_opening_with_one_missing_Å": 4.1, "face's_protons_left_in_the_cell": {"O–H": 1}, "energy_of_adding_the_first_eV": {"r²SCAN+rVV10": -1.68, "rev-vdW-DF2": -1.61, "optB88-vdW": -1.79, "HSE06-D3(BJ)": -1.78, "ωB97M-V": -1.64, "spread": "0.18 eV (11%)"}, "notes_on_the_results": {"doubts": ["By r²SCAN+rVV10 this form wouldn't be taken up in 100 s at 100 Pa and then stay for a second, between 100 and 300 °C, so the layer may not form.", "The layer with a hole lies 0.3 eV above the best packing of as many molecules, and one of its face's atoms is 1.6 Å from its place on the clean face. So the hole may be more reactive than a site that was never filled."]}}}, "precursor_on_a_full_layer": {"Co(0001)": {"whole_molecule": {"shortest_distances_Å": {"its Cl to an inhibitor's H": 2.87}, "height_of_its_Hf_above_the_undisturbed_layer's_highest_heavy_atom_Å": 2.5, "bader_charge_of_the_bound_molecule_e": 0.01, "binding_energy_eV": {"r²SCAN+rVV10": -0.42, "rev-vdW-DF2": -0.36, "optB88-vdW": -0.53, "spread": "0.17 eV (40%)"}, "vibrations": "estimated", "desorption": {"log10_rate_constant_per_second": {"r²SCAN+rVV10": [12.8, "at once", "at once"], "rev-vdW-DF2": ["at once", "at once", "at once"], "optB88-vdW": [11.4, 12.4, 13.1]}}}, "reactions": "No attack on the inhibitor was searched, since none of the usual sorts suits it and this precursor. The products of scission of its Hf–Cl bond didn't keep their bonds as DFT relaxed them."}, "SiO₂": "It wasn't calculated, since this layer isn't shown to stay at any of these temperatures, by any of the methods."}, "precursor_on_a_layer_with_one_molecule_missing": {"Co(0001)": {"not_searched": ["No attack on the inhibitor was searched, since none of the usual sorts suits it and this precursor."], "whole_molecule": {"shortest_distances_Å": {"its Hf to an inhibitor's H": 3.27}, "height_of_its_Hf_above_the_undisturbed_layer's_highest_heavy_atom_Å": 1.1, "bader_charge_of_the_bound_molecule_e": -0.04, "binding_energy_eV": {"r²SCAN+rVV10": -0.66, "rev-vdW-DF2": -0.55, "optB88-vdW": -0.78, "spread": "0.23 eV (35%)"}, "vibrations": "estimated", "desorption": {"log10_prefactor_per_second_at_250_C": 16.5, "log10_rate_constant_per_second": {"r²SCAN+rVV10": [9.9, 11.2, 12.0], "rev-vdW-DF2": [11.2, 12.2, 12.9], "optB88-vdW": [8.6, 10.1, 11.1], "spread": [2.6, 2.1, 1.8]}}}}, "SiO₂": "It wasn't calculated, since this layer isn't shown to stay at any of these temperatures, by any of the methods."}, "comparison": {"about": "These are calculated steps on ideal slabs, and no forecast of whether or where a film grows, even where the methods agree. A rule that we built on such steps called 22 of 50 published cases of selective deposition rightly (44%), where always saying “no selectivity” gets 25. What follows comes from the same states as the rates above. The precursor's uptake is how often an empty site gains it for at least a second. Where the bound molecule stays that long, every collision is assumed to count, less any that a calculated saddle before that state turns back. Otherwise it's the collisions times the chance of its likeliest reaction that leaves its central atom there. It has a range where a product can fall back or carry that atom off, or where the whole molecule, if it ignored its neighbours, would fill most sites but leaves within a second, as the further step that uses that state up takes a second or no time. Where r²SCAN+rVV10 has a by-product leave within that second, its calculated exit is the further step, and gives no range. By our own criterion the inhibitor stays where a lone molecule takes the layer's form within 100 s at 100 Pa, and then can't return to the gas within a second. A form that loses an H to a metal, or an acidic one to a bare metallic nitride's N or a metal's adsorbed O (whose hop to the metal is assumed), stays instead unless it's over 0.2 eV uphill in free energy, with that H adsorbed or gone as H₂ at 0.1 Pa, and always where we lack the H's energy. The layer is then taken to be complete, unless heat removes one of its molecules, or takes one over the top of a scission on a metal (other than a β hydrogen's), within a second, which may only thin it, and the precursor then has no rate. Nor has it where a form that wouldn't last crosses such a top, or loses one of two fragments other than H, sooner than it returns to the gas. Otherwise, where no form stays the surface is taken to be clean, though a few molecules may still break there, and where only another form does, whose layer wasn't calculated, the precursor has no rate. A layer is full by our own cut-off on what a further molecule gains, and a missing molecule's site is as it was before the inhibitor came. Further bonds, cross-links and reactions of a molecule's leftover ligands are left out, and only a few sorts of loss were searched. A form that has given off a by-product is assumed not to return, though on a hydroxylated oxide it might, by taking a neighbouring OH's proton.", "the_inhibitor's_fate": {"Co(0001)": {"note": "These leave out its decomposition, which has no calculated rate.", "r²SCAN+rVV10": ["stays unless it decomposes", "stays unless it decomposes", "stays unless it decomposes"], "rev-vdW-DF2": ["stays unless it decomposes", "stays unless it decomposes", "stays unless it decomposes"], "optB88-vdW": ["stays unless it decomposes", "stays unless it decomposes", "stays but may not fill its layer"]}, "SiO₂": {"r²SCAN+rVV10": ["reacts too slowly to stay", "reacts too slowly to stay", "reacts too slowly to stay"], "rev-vdW-DF2": ["reacts too slowly to stay", "reacts too slowly to stay", "reacts too slowly to stay"], "optB88-vdW": ["reacts too slowly to stay", "reacts too slowly to stay", "reacts too slowly to stay"], "HSE06-D3(BJ)": ["reacts too slowly to stay", "reacts too slowly to stay", "reacts too slowly to stay"], "ωB97M-V": ["reacts too slowly to stay", "reacts too slowly to stay", "reacts too slowly to stay"]}}, "log10_of_the_precursor's_uptake_on_Co(0001)_over_that_on_SiO₂": {"without the inhibitor": {"r²SCAN+rVV10": [0.0, 0.0, 0.0], "rev-vdW-DF2": [0.1, 0.4, "-1.3 to 1.0"], "optB88-vdW": [0.0, 0.0, "-2.0 to 0.1"], "spread": [0.1, 0.4, 2.0]}}, "at_250_C": {"the inhibitor": "By r²SCAN+rVV10, on Co(0001) the inhibitor stays unless it decomposes, and on SiO₂ it reacts too slowly to stay. On Co(0001) no rate is given for the layer's loss by heat.", "without the inhibitor": "By r²SCAN+rVV10, on Co(0001) the precursor binds by 2.2 eV and stays, and is assumed to be taken up at every collision, which is an upper limit, as any barrier on its way in is left out. On SiO₂ the precursor is taken up by reacting (O–H* + HfCl₄ → O–HfCl₃* + HCl), at about 10^4 s⁻¹. Its calculated uptake is within tenfold on the two by all 3 methods. It's over 1 s⁻¹ on both by all 3 methods."}}, "run_times": {"about": "Measured hours of all the calculations that this pair draws on, most of which other records share. A card is a GPU.", "programs": ["dft", "dft", "PET-MAD-S 1.6.0", "PET-OMat-S 1.0.0", "simple-dftd3 1.7"], "r²SCAN+rVV10": {"core_hours": 1615.68}, "rev-vdW-DF2": {"core_hours": 110.69}, "optB88-vdW": {"core_hours": 102.46}, "HSE06-D3(BJ)": {"core_hours": 0.28, "card_hours": 0.11}, "ωB97M-V": {"core_hours": 0.9, "card_hours": 0.21}, "searches, and other runs": {"core_hours": 397.59, "card_hours": 0.17}}}